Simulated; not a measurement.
{"material": "amorphous SiO₂/largely crystalline HfO₂ with an oxide layer of 75% Ge and 25% Zr", "family": "dipole layers between amorphous silica and largely crystalline hafnia", "design": {"dopant": "Zr", "codopant": "Ge", "share": 75}, "added_cations_1e14_per_cm2": {"Ge": 5.44, "Zr": 1.81}, "method": "Learned potentials made this structure. NEP89 quenched the two films, and PET-MAD relaxed them, and then, with every mass set to 25 u, melted the middle of the stack at 5000 K, held it at 3200 K for 4.5 ps, cooled it to 1400 K in 9 ps and then to 100 K, and relaxed it. r²SCAN at 500 eV (PAW, Γ point, dipole correction) then relaxed it for up to 12 steps, towards 0.12 eV/Å. Atoms tagged 0 stayed where the potentials put them, and those tagged 2 moved as one body. The undoped stacks' and crystalline oxides' values were calculated beforehand in the DFT code, with the same PAW files. A threshold shift is the vacuum step of a blank, which is the same stack with a layer of HfO₂, less this stack's.", "check_against_measurements": "This method missed its check: for six elements, differences between mean shifts were 0.32 V off, where 0.25 was allowed and predicting no change gives 0.44. That supports a large change's direction, and not its size. The other quantities are unchecked. No measured shift was compared for Ge. No measured shift was compared for Zr.", "limits": "There is no silicon channel, gate metal or fixed charge, and the layer was put at the interface by hand. The potentials have no explicit long-range electrostatics. PET-MAD's energies favour large dipoles more than r²SCAN's do, so it probably exaggerates differences between layers. The slab's free faces can set its gap. The melt's height is fixed by an assumed volume for each oxide, which the added thickness mostly repeats.", "note": "This is one small glass. Its step scatters from glass to glass by 0.6 to 1.2 V, depending on the layer, so only the mean of many is a prediction. A state's shares are as the DFT code divides it among the atoms, and another division would give other shares.", "zero_of_the_shifts": "The blank only adds HfO₂ to HfO₂, which should shift nothing, yet its vacuum step lies 0.26 ± 0.05 V from that of the stack with no layer, for an unknown cause. So the zero of these shifts is unsure by about that much, and those from the blank were mostly more negative than the measured ones. This layer's mean shift is negative from the blank and positive from the stack with no layer, so the calculation doesn't show which way it moves a threshold.", "threshold_shift_of_all_cells_V": {"mean": -0.076, "standard_error": 0.07, "cells": 124, "mean_from_the_stack_with_no_layer": 0.179}, "r2SCAN": {"vacuum_step_hafnia_less_silica_eV": 0.496, "slab_gap_eV": 2.648, "highest_filled_state_shares": {"Si": 0.0, "O": 0.95, "Hf": 0.05, "Zr": 0.0, "Ge": 0.0}, "lowest_empty_state_shares": {"Si": 0.46, "O": 0.53, "Hf": 0.0, "Zr": 0.0, "Ge": 0.0}, "threshold_shift_V": -1.892, "largest_force_left_eV_per_angstrom": 0.117, "dopants": {"Ge": {"effective_coordination_number": 4.07, "oxygen_bond_angstrom": 1.769, "share_of_its_oxygens_on_Si": 0.2, "share_of_its_oxygens_on_Hf": 0.5}, "Zr": {"effective_coordination_number": 4.54, "oxygen_bond_angstrom": 2.042, "share_of_its_oxygens_on_Si": 0.44, "share_of_its_oxygens_on_Hf": 0.33}}, "Si_O_Si_bridges": 42, "oxygens_on_one_Si": 11, "O_O_bonds": 0}, "structure_from_the_learned_potentials": {"cell_angstrom": [10.5, 10.5, 29.0], "elements": "Si O O Si O O O O O O O O O O Si O O O O Si O Si O Si O O O Si O O Si O Si Si O O O O O Si O O Si Si Si Si Si O O O O O O Si Si O O O Si Si Si Si O O O O O O Si Si O O O O Hf O O Hf Hf O O Hf O O O O O Hf Hf O O Hf Hf O O Hf O O O O O Hf O O O Hf Hf Hf O O Hf O O O Hf O O O O O O O O Hf O Hf Hf Hf Hf O O O O O O O O Hf Hf Hf Hf O O O O O Zr O Ge O O O O Ge Ge O Ge O O O O Ge O Zr O Ge O O", "tags": "100111110011010010000000101011011001100100010100000110010011110011111001221221222221111112221121211121212221121212221122112211212111221212221111111111111111111111111111", "positions_angstrom": [[5.28, 4.804, 9.607], [6.033, 1.217, 6.198], [3.886, 8.082, 8.514], [3.758, 4.871, 12.209], [0.567, 2.568, 11.186], [10.303, 0.624, 9.453], [8.018, 9.932, 10.116], [6.726, 1.648, 9.959], [4.447, 2.524, 7.924], [1.002, 2.716, 5.161], [2.988, 3.406, 12.152], [8.177, 5.443, 12.015], [8.086, 0.843, 7.884], [1.601, 7.533, 9.697], [3.244, 1.565, 8.454], [6.092, 9.52, 7.73], [0.58, 5.608, 11.735], [9.304, 9.105, 7.933], [6.905, 5.936, 5.926], [1.547, 9.244, 5.765], [5.449, 5.414, 8.177], [9.769, 4.477, 8.394], [0.288, 3.91, 7.293], [2.596, 6.413, 5.888], [6.376, 2.502, 14.157], [10.462, 9.365, 5.486], [9.948, 7.833, 10.932], [6.982, 0.121, 6.9], [2.894, 6.1, 12.8], [4.088, 5.186, 10.554], [2.14, 1.703, 5.776], [6.531, 4.115, 10.187], [6.667, 0.161, 10.673], [4.805, 9.402, 8.701], [7.857, 9.764, 5.832], [8.807, 3.332, 9.046], [8.367, 8.727, 12.858], [8.753, 5.523, 7.703], [1.642, 5.239, 5.29], [2.231, 2.337, 11.229], [5.622, 3.816, 6.025], [9.032, 7.354, 5.869], [8.516, 5.862, 6.139], [9.839, 8.799, 12.234], [4.952, 2.414, 6.374], [0.35, 0.875, 10.97], [9.152, 8.893, 6.297], [4.192, 6.049, 5.868], [2.104, 0.169, 5.224], [2.278, 7.878, 5.183], [9.487, 4.816, 5.278], [2.958, 2.399, 9.797], [10.047, 10.393, 11.897], [5.515, 5.344, 6.541], [2.284, 7.912, 8.265], [5.389, 9.755, 10.179], [2.138, 6.531, 7.443], [2.01, 1.713, 7.412], [8.965, 10.374, 8.876], [2.317, 5.905, 14.368], [0.442, 6.619, 10.47], [7.703, 2.933, 10.181], [3.814, 0.082, 8.292], [1.738, 9.137, 7.368], [0.018, 5.465, 9.399], [8.495, 2.835, 11.545], [6.532, 0.384, 12.234], [1.97, 0.71, 11.35], [7.692, 8.58, 14.333], [0.465, 4.179, 5.703], [3.65, 2.209, 5.426], [8.879, 8.212, 15.396], [7.357, 10.034, 23.773], [2.109, 3.023, 23.79], [7.238, 8.19, 19.69], [2.109, 10.028, 23.778], [4.552, 6.52, 23.839], [2.688, 7.971, 19.822], [5.982, 3.023, 22.298], [9.796, 3.027, 23.836], [7.356, 3.031, 23.766], [0.736, 10.029, 22.306], [9.798, 6.53, 23.83], [8.766, 4.602, 14.254], [4.348, 3.639, 16.851], [6.589, 10.052, 20.114], [0.929, 3.014, 20.253], [2.24, 4.816, 19.704], [7.516, 4.916, 19.762], [2.109, 6.53, 23.788], [4.553, 3.018, 23.834], [0.738, 3.03, 22.315], [5.032, 2.82, 18.435], [1.214, 4.4, 18.064], [10.122, 4.778, 22.021], [2.594, 1.019, 19.701], [2.145, 8.276, 21.826], [0.906, 9.929, 20.065], [3.532, 9.849, 20.054], [6.94, 9.976, 14.726], [7.393, 8.278, 21.821], [10.498, 10.078, 18.315], [10.12, 8.279, 22.015], [6.5, 1.571, 18.022], [2.148, 4.781, 21.833], [8.651, 8.278, 23.403], [3.401, 1.271, 23.411], [7.532, 1.393, 19.624], [1.134, 6.552, 20.205], [7.395, 4.786, 21.817], [10.488, 2.895, 18.492], [4.552, 10.021, 23.837], [8.743, 8.989, 18.617], [9.798, 10.028, 23.829], [8.648, 1.278, 23.4], [7.392, 1.279, 21.815], [3.613, 6.257, 19.587], [6.274, 3.033, 20.201], [10.121, 1.282, 22.016], [4.865, 1.272, 22.015], [4.313, 6.43, 16.763], [3.837, 1.073, 17.906], [4.87, 4.774, 22.024], [3.401, 8.27, 23.412], [9.252, 1.066, 18.673], [6.993, 5.452, 13.602], [8.648, 4.778, 23.403], [8.995, 7.297, 17.32], [5.983, 10.024, 22.304], [6.238, 4.688, 18.209], [8.772, 1.334, 13.833], [2.48, 7.382, 15.147], [2.145, 1.283, 21.827], [4.869, 8.272, 22.021], [3.473, 2.955, 19.721], [7.358, 6.53, 23.782], [3.131, 4.59, 14.735], [0.739, 6.529, 22.312], [5.988, 6.524, 22.309], [3.404, 4.772, 23.417], [4.703, 3.378, 15.002], [4.71, 9.283, 16.302], [9.839, 2.943, 16.365], [8.744, 3.392, 19.408], [6.238, 4.936, 15.482], [9.464, 5.506, 16.729], [0.696, 8.953, 15.252], [0.722, 5.64, 14.6], [3.564, 7.972, 16.515], [6.221, 6.563, 20.25], [0.469, 8.492, 13.335], [2.304, 9.982, 15.725], [10.323, 0.258, 15.79], [5.932, 5.881, 16.948], [10.097, 4.523, 15.44], [1.227, 1.235, 18.165], [7.06, 0.973, 13.806], [5.192, 4.685, 12.917], [0.223, 8.362, 17.133], [4.116, 1.475, 15.108], [8.622, 6.508, 19.263], [3.761, 0.303, 16.318], [6.897, 7.299, 17.422], [9.73, 4.244, 12.398], [0.278, 3.073, 14.08], [9.966, 1.763, 15.001], [6.708, 7.3, 14.162], [2.594, 8.348, 17.887]]}, "structure_after_r2SCAN": {"cell_angstrom": [10.5, 10.5, 29.0], "elements": "Si O O Si O O O O O O O O O O Si O O O O Si O Si O Si O O O Si O O Si O Si Si O O O O O Si O O Si Si Si Si Si O O O O O O Si Si O O O Si Si Si Si O O O O O O Si Si O O O O Hf O O Hf Hf O O Hf O O O O O Hf Hf O O Hf Hf O O Hf O O O O O Hf O O O Hf Hf Hf O O Hf O O O Hf O O O O O O O O Hf O Hf Hf Hf Hf O O O O O O O O Hf Hf Hf Hf O O O O O Zr O Ge O O O O Ge Ge O Ge O O O O Ge O Zr O Ge O O", "tags": "100111110011010010000000101011011001100100010100000110010011110011111001221221222221111112221121211121212221121212221122112211212111221212221111111111111111111111111111", "positions_angstrom": [[5.4, 4.732, 9.6], [6.033, 1.217, 6.198], [3.886, 8.082, 8.514], [4.011, 4.452, 12.264], [0.67, 2.312, 11.432], [10.261, 0.544, 9.583], [7.993, 9.831, 10.099], [6.856, 1.626, 10.175], [4.447, 2.524, 7.924], [1.002, 2.716, 5.161], [3.228, 2.991, 12.223], [8.454, 5.395, 12.423], [8.086, 0.843, 7.884], [1.612, 7.541, 9.696], [3.244, 1.565, 8.454], [6.092, 9.52, 7.73], [0.784, 5.501, 11.674], [9.304, 9.105, 7.933], [6.905, 5.936, 5.926], [1.547, 9.244, 5.765], [5.449, 5.414, 8.177], [9.769, 4.477, 8.394], [0.288, 3.91, 7.293], [2.596, 6.413, 5.888], [6.263, 1.907, 14.371], [10.462, 9.365, 5.486], [9.96, 7.682, 10.992], [6.982, 0.121, 6.9], [3.117, 5.575, 12.988], [4.213, 4.9, 10.616], [2.14, 1.703, 5.776], [6.732, 4.144, 10.108], [6.702, 0.079, 10.754], [4.805, 9.402, 8.701], [7.857, 9.764, 5.832], [8.913, 3.28, 9.088], [8.484, 8.408, 13.082], [8.753, 5.523, 7.703], [1.642, 5.239, 5.29], [2.314, 2.063, 11.289], [5.622, 3.816, 6.025], [9.032, 7.354, 5.869], [8.516, 5.862, 6.139], [9.921, 8.526, 12.382], [4.952, 2.414, 6.374], [0.395, 0.646, 11.093], [9.152, 8.893, 6.297], [4.192, 6.049, 5.868], [2.104, 0.169, 5.224], [2.278, 7.878, 5.183], [9.487, 4.816, 5.278], [2.895, 2.313, 9.81], [10.132, 10.131, 12.029], [5.515, 5.344, 6.541], [2.284, 7.912, 8.265], [5.381, 9.782, 10.172], [2.138, 6.531, 7.443], [2.01, 1.713, 7.412], [8.945, 10.35, 8.904], [2.424, 5.272, 14.468], [0.511, 6.55, 10.478], [7.856, 2.922, 10.298], [3.814, 0.082, 8.292], [1.738, 9.137, 7.368], [0.039, 5.479, 9.357], [8.645, 2.9, 11.656], [6.603, 0.044, 12.328], [2.046, 0.433, 11.27], [7.784, 8.069, 14.524], [0.465, 4.179, 5.703], [3.65, 2.209, 5.426], [8.927, 7.559, 15.578], [7.753, 9.022, 24.098], [2.505, 2.01, 24.116], [7.58, 7.191, 20.034], [2.506, 9.015, 24.104], [4.949, 5.508, 24.165], [3.002, 7.027, 20.145], [6.378, 2.011, 22.624], [10.193, 2.014, 24.162], [7.753, 2.018, 24.092], [1.133, 9.016, 22.632], [10.194, 5.518, 24.156], [8.884, 4.044, 14.49], [4.556, 2.862, 17.213], [6.956, 9.052, 20.418], [1.265, 1.981, 20.542], [2.562, 3.849, 20.01], [7.822, 3.912, 20.036], [2.505, 5.518, 24.114], [4.949, 2.005, 24.16], [1.135, 2.017, 22.641], [5.356, 1.91, 18.722], [1.524, 3.393, 18.387], [10.518, 3.765, 22.346], [2.948, 0.076, 20.024], [2.542, 7.263, 22.152], [1.304, 8.897, 20.453], [3.9, 8.893, 20.308], [7.01, 9.472, 14.897], [7.79, 7.265, 22.147], [10.89, 9.035, 18.73], [10.516, 7.267, 22.34], [6.822, 0.646, 18.318], [2.544, 3.768, 22.159], [9.048, 7.266, 23.729], [3.797, 0.258, 23.737], [7.863, 0.415, 19.91], [1.476, 5.557, 20.531], [7.791, 3.773, 22.143], [10.808, 1.89, 18.776], [4.948, 9.008, 24.162], [9.164, 7.919, 19.048], [10.194, 9.016, 24.155], [9.044, 0.266, 23.726], [7.788, 0.266, 22.14], [3.922, 5.318, 19.834], [6.601, 2.063, 20.488], [10.517, 0.269, 22.342], [5.262, 0.259, 22.341], [4.419, 5.689, 17.115], [4.131, 0.219, 18.178], [5.267, 3.762, 22.35], [3.797, 7.258, 23.738], [9.593, 0.015, 18.989], [7.114, 4.949, 13.888], [9.045, 3.765, 23.729], [9.179, 6.487, 17.498], [6.379, 9.011, 22.63], [6.512, 3.809, 18.455], [8.744, 1.017, 13.965], [2.498, 6.638, 15.41], [2.541, 0.27, 22.152], [5.265, 7.259, 22.347], [3.837, 2.006, 20.046], [7.755, 5.517, 24.108], [3.214, 3.975, 14.949], [1.136, 5.516, 22.638], [6.384, 5.512, 22.635], [3.8, 3.759, 23.742], [4.675, 2.678, 15.346], [4.714, 8.472, 16.481], [9.896, 2.233, 16.628], [9.063, 2.376, 19.689], [6.281, 4.338, 15.7], [10.086, 4.913, 16.819], [0.743, 8.34, 15.382], [0.817, 4.93, 14.356], [3.574, 7.176, 16.814], [6.588, 5.55, 20.58], [0.593, 8.1, 13.389], [2.315, 9.255, 16.123], [10.346, -0.417, 15.662], [6.033, 5.083, 17.298], [10.309, 3.771, 15.562], [1.547, 0.217, 18.486], [7.093, 0.466, 13.968], [5.47, 4.291, 12.877], [0.33, 7.643, 17.218], [4.045, 0.784, 15.406], [8.865, 5.454, 19.347], [3.835, -0.467, 16.581], [7.081, 6.466, 17.715], [9.964, 4.232, 12.615], [0.468, 2.45, 14.408], [9.975, 1.168, 15.171], [6.774, 6.812, 14.314], [2.62, 7.514, 18.233]]}, "run_times": ["melt and quench of 2 cells with the learned potential PET-MAD, 64 runs (168 atoms): 2,061 to 5,232 s each on 4 vCPUs (AMD EPYC, Intel Xeon).", "r²SCAN relaxation, 128 runs (168 atoms): 105 to 713 s each on 16 vCPUs (AMD EPYC, Intel Xeon).", "HSE06 single point, 3 runs (168 atoms): 410 to 518 s each on 16 vCPUs (AMD EPYC)."]}